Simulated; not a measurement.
{"material": "amorphous Si₂₅Sb₁₀As₇Se₅₈", "nominal_atomic_percent": {"As": 7.0, "Sb": 10.0, "Se": 58.0, "Si": 25.0}, "how_its_cells_were_made": "A learned potential (a NEP) cooled 6 melts of about 100 atoms (starting temperature 1200 K) at 0.7 K/ps, under 0.3 GPa, and another, PET-MAD, annealed them. VASP, in r²SCAN+rVV10 without spin, then relaxed each glass's atoms and volume at 0 K. The melts were cooled under a load, which was chosen to bring six trial glasses near their measured densities. So fast a quench leaves more disorder than a real glass has, and the composition may really crystallise or unmix.", "cells": 6, "density": {"method": "The volume that VASP's r²SCAN+rVV10 gave after the learned potential's quench.", "known_error": "It was about 4% under the measured density in 32 chalcogenide glasses and films.", "g_per_cm3": 3.8}, "thermal_conductivity": {"method": "Calculated by the harmonic theory of Allen and Feldman, in r²SCAN+rVV10 without spin, by our plane-wave PAW DFT code. That relaxed each cell's atoms again at its volume, to 0.003 eV/Å, and found its force constants by perturbation theory, at 300 eV and Γ. They were interpolated to 4×4×4 wavevectors, with the long-ranged forces of the Born charges. Those forces are left out in cells 2, 4, 5 and 6, and the levels there are smeared by 0.05 eV. A mode's diffusivity sums its couplings to the others by the heat flux, and we gave that sum's delta function a Gaussian's standard deviation of 0.44 to 0.49 meV, which is four spacings of the lower half of the modes. The modes have Bose–Einstein statistics, and the structure is frozen at every temperature. Anharmonicity, the long free paths of sound waves, any electrons' heat and a film's interfaces are left out.", "known_error": "It usually reads low, and it failed its check on changes. For about 35 chalcogenide glasses and films at room temperature, it gave a median of about 0.75 of the measured value, and 0.6 to 1.15 for eight in ten. Most bulk selenides read about 0.7, as did Ge₂Sb₂Te₅, the best-measured film, while one laboratory's films and two Te-rich glasses mostly read high. It followed the changes among bulk Ge–Ga–Se glasses, but among like tellurides it did worse than assuming none. Other temperatures are unchecked, and many such glasses soften or crystallise below 600 K.", "numerical_tests": "In tests on about ten chalcogenide cells, another k-point moved the value at 300 K by up to 4%, and the recommended 500 eV by about 1% at most. Leaving out the Born charges' forces lowered it by 2 to 6%. VASP's force constants, with our own sum, gave 7% more in one cell. Twice the atoms moved GeSe₂'s by −1 ± 3%.", "cautions": ["Some of these results are doubtful; see the notes after them."], "at_300_k_w_per_m_k": 0.143, "its_standard_error_over_the_cells": 0.006, "by_cell_at_300_k_w_per_m_k": {"1": 0.17, "2": 0.132, "3": 0.136, "4": 0.15, "5": 0.131, "6": 0.136}, "thermal_diffusivity_at_300_k_mm2_per_s": 0.116, "by_temperature_w_per_m_k": {"100 K": 0.123, "150 K": 0.132, "200 K": 0.137, "250 K": 0.141, "300 K": 0.143, "400 K": 0.145, "500 K": 0.146, "600 K": 0.147}, "notes_on_the_results": {"cautions": ["In cells 2 and 6, some interpolated modes away from Γ are imaginary, and are left out.", "Cell 6: Its response to a field was very uneven, or off by over 10% by the program's estimate, so it was run again without the field."]}}, "minimum_thermal_conductivity": {"method": "Cahill and Pohl's formula, for comparison, with the speeds of sound from Voigt's averages of VASP's r²SCAN+rVV10 elastic constants. For those a learned potential proposed how the ions follow a strain.", "known_error": "It reads high. For about 35 chalcogenides, the value at 300 K was a median 1.3 times the measured one, and 1.1 to 2.1 for eight in ten. Such cells' Young's moduli average about 14% under the measured ones, so the speeds are probably a little low.", "longitudinal_and_transverse_speeds_km_per_s": [2.25, 1.22], "at_300_k_w_per_m_k": 0.26, "at_high_temperature_w_per_m_k": 0.27}, "thermodynamics": {"method": "Our harmonic sums over the same r²SCAN+rVV10 modes of our DFT code, at constant volume.", "known_error": "They weren't checked against measurements. They leave out anharmonicity, expansion, the glass transition and the configurational entropy.", "heat_capacity_j_per_g_k": {"100 K": 0.215, "150 K": 0.263, "200 K": 0.292, "250 K": 0.31, "300 K": 0.322, "400 K": 0.335, "500 K": 0.342, "600 K": 0.346}, "vibrational_entropy_at_300_k_j_per_k_and_mole_of_atoms": 37.0, "zero_point_energy_mev_per_atom": 35.4}, "vibrations": {"method": "Our sums over the same harmonic r²SCAN+rVV10 modes and Allen–Feldman diffusivities of our DFT code, with the cells pooled. A participation ratio is 1 where all atoms share a mode's energy equally.", "known_error": "They weren't checked against measurements. In four cells of various glasses, VASP's wavenumbers agreed within about 5 cm⁻¹ (root mean square). So small a cell describes the lowest band poorly, and overstates a localised mode's participation ratio.", "columns": ["per cent of the modes", "their mean diffusivity in mm²/s", "per cent of the conductivity at 300 K", "their mean participation ratio at Γ", "per cent of the infrared intensity at Γ, by the Born charges of cells 1 and 3"], "by_wavenumber_per_cm": {"0 to 50": [14.2, 0.328, 43.9, 0.38, 1.4], "50 to 100": [21.6, 0.159, 32.2, 0.37, 2.2], "100 to 150": [16.1, 0.075, 11.2, 0.32, 2.3], "150 to 200": [9.7, 0.027, 2.4, 0.15, 5.4], "200 to 250": [12.7, 0.024, 2.7, 0.13, 6.8], "250 to 300": [1.5, 0.002, 0.0, 0.04, 0.9], "300 to 350": [2.7, 0.007, 0.1, 0.04, 3.9], "350 to 400": [6.3, 0.067, 3.1, 0.1, 50.0], "400 to 450": [8.5, 0.052, 3.0, 0.11, 18.9], "450 to 500": [6.0, 0.034, 1.3, 0.09, 7.9], "500 to 550": [0.7, 0.001, 0.0, 0.03, 0.4], "550 to 600": [0.1, 0.0, 0.0, 0.04, 0.0]}}, "run_times": ["r²SCAN+rVV10 relaxation, perturbation theory with a field and Allen–Feldman sums in our DFT code, 3 runs (96 to 102 atoms): 749 to 1,042 s each on 16 vCPUs (AMD EPYC).", "r²SCAN+rVV10 relaxation, perturbation theory and Allen–Feldman sums in our DFT code, 4 runs (98 to 102 atoms): 814 to 1,535 s each on 16 vCPUs (AMD EPYC)."]}